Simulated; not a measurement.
{"formula": "Cu2CdSiS4", "space_group": "Pmn2_1", "property": "the band gap in LAK, TASK, mTASK or HLE17, semilocal stand-ins for a hybrid", "method": {"name": "a meta-GGA made for gaps, starting from the crystal as relaxed in r²SCAN", "program": "VASP 6.6.1", "settings": {"functional": "mTASK"}, "run_in": "mTASK", "in_general": "Each meta-GGA is self-consistent on the ground state's structure and magnetic order, without spin–orbit coupling. Against measured gaps, our mean signed errors for s–p semiconductors and for insulators over 4.5 eV were: TASK +0.1 and −0.5 eV, mTASK +0.4 and +0.5, LAK −0.2 and −2.4, HLE17 −0.3 and −1.7, and r²SCAN −0.6 and −2.5. All were low for oxides with empty d shells, and TASK averaged −0.7 in oxides and fluorides. VASP gives the levels, and our own scripts find the band edges. Any check in GPAW calls Libxc through a wrapper of our own for LAK and HLE17, and makes some of its PAW files afresh."}, "structure": {"cell": {"a": 7.611, "b": 6.44, "c": 6.239}, "sites": [["Cu", "4b", 0.2484, 0.1752, 0], ["Cd", "2a", 0, 0.3468, 0.4969], ["Si", "2a", 0, 0.6809, 0.9934], ["S", "2a", 0, 0.359, 0.9042], ["S", "2a", 0, 0.7086, 0.3361], ["S", "4b", 0.2238, 0.8405, 0.8653]], "relaxed_in": "r²SCAN", "starting_structure": "a calculated one from the Materials Project"}, "values": {"band_gap_in_mTASK_in_eV": 2.37, "excess_of_the_least_direct_gap_over_the_band_gap_in_mTASK_in_eV": 0}, "notes_on_the_results": {"notes": ["Band gap in mTASK, by VASP, on the structure that r²SCAN gave: 2.37 eV, direct, at Γ.", "Band gap in r²SCAN itself, by our DFT code in the ground state: 1.44 eV, direct, at Γ."]}, "run_times": {"this_calculation": ["VASP, mTASK ground state and band-edge search (16 atoms, 36 k-points): 16 min on 16 vCPUs (Intel Xeon)."]}}